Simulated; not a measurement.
{"formula": "LiAcPt2Ge2", "space_group": "P-3m1", "property": "relaxed structure and formation energy", "method": {"name": "r²SCAN", "program": "our DFT code", "known_error": "On alloys and other crystals with few anions or none in our tests, it missed measured formation enthalpies by 0.05 eV per atom and volumes by 1.5% on average."}, "notes": ["A learned potential took the relaxation's first steps, and DFT finished it. No distortion of lower symmetry was looked for, except any that an order of spins or orbitals brings, so the crystal may be unstable against one.", "The values with spin–orbit coupling rest on a further run, with no atom moved. All the others leave it out. In our tests on six compounds, our DFT code and VASP differed by 0.01 eV per atom on average in the coupling's effect on the formation energy.", "The hull is built from a list of measured and predicted phases of these elements, in the same method. Most of those were relaxed by a learned potential and then loosely by DFT, which in a few left the potential's cell as it was.", "In our tests the cohesive energies of 22 transition metals missed by 0.4 eV per atom on average, and a compound carries its elements' errors in proportion.", "The states at the Fermi level are averaged over about 0.1 eV.", "The formation energy is relative to bcc Li, fcc Ac, fcc Pt and diamond Ge.", "Our list of phases has no other structure of this formula, so none was compared.", "Actinium has no stable isotope, so this crystal is radioactive."], "structure": {"cell": {"a": 4.364, "c": 7.187}, "sites": [["Li", "1a", 0, 0, 0], ["Ac", "1b", 0, 0, 0.5], ["Pt", "2d", "1/3", "2/3", 0.1877], ["Ge", "2d", "1/3", "2/3", 0.8228]], "relaxed_in": "r²SCAN", "before_relaxation": {"source": "a calculated one from the Alexandria database", "space_group": "P-3m1", "cell": {"a": 4.403, "c": 7.15}, "sites": [["Li", "1a", 0, 0, 0], ["Ac", "1b", 0, 0, 0.5], ["Pt", "2d", "1/3", "2/3", 0.1892], ["Ge", "2d", "1/3", "2/3", 0.8193]]}}, "values": {"formation_energy_eV_per_atom": -0.922, "energy_above_hull_meV_per_atom": 9, "cohesive_energy_eV_per_atom": 4.96, "band_gap_eV": 0.0, "states_at_fermi_level_per_eV_per_atom": 0.55, "unenhanced_sommerfeld_coefficient_mJ_per_K2_per_mol_of_atoms": 1.28, "density_g_per_cm3": 10.78, "volume_Å3_per_atom": 19.76, "magnetic_order": "none", "formation_energy_with_spin_orbit_eV_per_atom": -0.907, "band_gap_with_spin_orbit_eV": 0.0, "states_at_fermi_level_with_spin_orbit_per_eV_per_atom": 0.54, "dimensions_of_bonding": 3, "is_polar": false, "nearest_neighbours_Å": {"Pt–Ge": 2.52, "Li–Ge": 2.82, "Ac–Pt": 3.37}, "neighbours": {"Li": "6 Ge at 2.82 Å, 6 Pt at 2.86 Å and 2 Ac at 3.59 Å", "Ac": "6 Pt at 3.37 Å, 6 Ge at 3.42 Å and 2 Li at 3.59 Å", "Pt": "4 Ge (3 at 2.52 and 1 at 2.62 Å), 3 Li at 2.86 Å and 3 Ac at 3.37 Å", "Ge": "4 Pt (3 at 2.52 and 1 at 2.62 Å), 3 Li at 2.82 Å and 3 Ac at 3.42 Å"}, "shortest_distances_of_other_pairs_Å": {"Ge–Ge": 3.58, "Pt–Pt": 3.69}, "lowest_mixture_of_other_formulas": [{"formula": "AcPt2Ge2", "space_group": "P2_1/c", "share_of_atoms": 0.417, "formation_energy_eV_per_atom": -1.006, "structure_is_by_analogy": true}, {"formula": "Li2PtGe", "space_group": "F-43m", "share_of_atoms": 0.333, "formation_energy_eV_per_atom": -0.66, "structure_is_by_analogy": true}, {"formula": "AcPtGe", "space_group": "I4_1md", "share_of_atoms": 0.25, "formation_energy_eV_per_atom": -1.169, "structure_is_by_analogy": true}], "energy_above_that_mixture_meV_per_atom": 9}, "notes_on_the_results": {"notes": ["The relaxed crystal is itself among the listed phases, one from Alexandria.", "No lower state came from starting with parallel or opposed spins."]}, "run_times": {"relaxation_and_ground_state": ["The learned potential PET-MAD, first guess at the structure, which DFT may not use (6 atoms): 13 s on 4 vCPUs (Intel Xeon).", "Our DFT code, r²SCAN single point, 11 runs: from 13 s (6 atoms, 108 k-points, spin-polarised) to 94 s (12 atoms, 192 k-points, spin-polarised, light settings) on 4 vCPUs, summing to 8.5 min.", "Our DFT code, r²SCAN single point, 2 runs (12 atoms, spin-polarised, light settings): 34 s (256 k-points) and 37 s (160 k-points) on 16 vCPUs (Intel Xeon).", "Our DFT code, r²SCAN relaxation (6 atoms, 450 k-points, 8 steps): 2.4 min on 4 vCPUs (Intel Xeon).", "Our DFT code, r²SCAN single point with band energies (6 atoms, 450 k-points, bands at 237 k-points): 56 s on 4 vCPUs (Intel Xeon).", "Our DFT code, r²SCAN single point with density of states (6 atoms, 196 k-points, 1,568-point k-mesh for the density of states): 16 s on 4 vCPUs (Intel Xeon).", "Our DFT code, r²SCAN+SOC single point with density of states (6 atoms, 196 k-points, 1,568-point k-mesh for the density of states): 64 s on 16 vCPUs (Intel Xeon).", "Together these used 85 vCPU-minutes."]}}